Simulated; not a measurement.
{"formula": "Ni2Si", "space_group": "Pnma", "property": "relaxed structure and ground state", "method": {"name": "r²SCAN0", "program": "dft", "in_general": "The crystal is relaxed with density functional theory in a plane-wave PAW code, using r²SCAN0, a hybrid of r²SCAN with a quarter of exact exchange, with spin. DFT starts from a learned potential's guess (PET-MAD or PET-OMat) where that lies near the starting structure, and from the starting structure too where the guess goes far. A few collinear magnetic orders are tried wherever a moment survives, and the relaxation keeps the starting symmetry unless such an order lowers it. All this is at 0 K, for perfectly ordered crystals, without zero-point energy, spin–orbit coupling, a Hubbard U or long-range dispersion forces. Here r²SCAN relaxes each crystal first and searches its magnetic orders. r²SCAN0 then relaxes it again on a coarser k-mesh, and its energy is corrected to the usual mesh by the change that r²SCAN shows between the two. In HSE06, where we tested it, that leaves an error of about 2 meV per atom in an insulator, and up to 20 in a metal. Where both functionals give a crystal no moments and a gap of over 0.15 eV, and r²SCAN shows that the coarser mesh displaces its structure, that is corrected in the same way.", "caveats": ["Elemental Ni's magnetic order and energy are in doubt, since its d orbitals have several states. In our tests in HSE06, a ferromagnet of lower symmetry lay 0.05 eV per atom below the cubic one that was compared."]}, "notes": ["r²SCAN0 began from r²SCAN's result, and ran on a coarser k-mesh. Its energy is corrected to the usual mesh by the change that r²SCAN shows between the two, which in a metal leaves it uncertain by 5 to 20 meV per atom.", "Elemental Ni's magnetic order and energy are in doubt, since its d orbitals have several states. In our tests in HSE06, a ferromagnet of lower symmetry lay 0.05 eV per atom below the cubic one that was compared."], "values": {"volume_Å3_per_atom": 10.44, "density_g_per_cm3": 7.71, "formation_energy_eV_per_atom": -0.471, "band_gap_eV": 0.0, "magnetic_order": "none"}, "structure": {"cell": {"a": 5.041, "b": 3.616, "c": 6.876}, "sites": [["Ni", "4c", 0.04, 0.25, 0.1966], ["Ni", "4c", 0.1633, 0.25, 0.5616], ["Si", "4c", 0.2212, 0.25, 0.8836]], "relaxed_in": "r²SCAN0", "starting_structure": "a measured one from the Crystallography Open Database", "before_relaxation": {"space_group": "Pnma", "cell": {"a": 4.99, "b": 3.72, "c": 7.06}, "sites": [["Ni", "4c", 0.042, 0.25, 0.203], ["Ni", "4c", 0.175, 0.25, 0.563], ["Si", "4c", 0.237, 0.25, 0.886]]}}, "measured": ["Measured at an unlisted temperature: a = 4.990 Å, b = 3.720 Å and c = 7.060 Å (Toman, Acta Crystallographica 5, 329, 1952; COD 2310985). The relaxed volume is 4.4% smaller. In the measured cell, the relaxed fractional coordinates put every atom within 0.09 Å of its measured place."], "notes_on_the_results": {"notes": ["Relaxed Ni₂Si: space group Pnma, 12 atoms in the primitive cell, 10.44 Å³ per atom, 7.71 g/cm³", "Neighbours: Ni1 has 5 Si (2 at 2.30, 1 at 2.34 and 2 at 2.52 Å) and 8 Ni at 2.52 to 2.66 Å. Ni2 has 5 Si (1 at 2.23, 3 at 2.26 and 1 at 2.84 Å) and 8 Ni at 2.52 to 2.66 Å. Si has 10 Ni (9 at 2.23 to 2.52 and 1 at 2.84 Å). The shortest Si–Si distance is 3.12 Å.", "Formation energy: −0.471 eV per atom, from fcc Ni (space group Fm-3m, antiferromagnetic in the lowest state that our search found in r²SCAN0, unlike the real metal) and Si (space group Fd-3m).", "Magnetism: no moments. No lower state with moments came from a search in r²SCAN, or from a start with high spins in r²SCAN0.", "r²SCAN had relaxed the crystal to 10.65 Å³ per atom.", "Band gap (r²SCAN0): none, so it is a metal."]}, "run_times": {"this_calculation": ["r²SCAN single point, 7 runs (12 atoms): from 8 s (240 k-points, light settings) to 64 s (240 k-points, spin-polarised, light settings) on 4 vCPUs, summing to 3.8 min.", "r²SCAN relaxation (12 atoms, 288 k-points, 6 steps): 31 s on 16 vCPUs (AMD EPYC).", "r²SCAN0 single point, 3 runs (12 atoms, 108 k-points): from 1.7 min to 7.2 min (spin-polarised) on 16 vCPUs, summing to 14 min.", "r²SCAN0 relaxation (12 atoms, 108 k-points, 9 steps): 6.3 min on 16 vCPUs (AMD EPYC).", "Together these used 5.9 vCPU-hours."]}}